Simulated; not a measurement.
{"series": "Ca on Ga's site in different crystals", "what_changes": "the host, in order of its band gap", "about": "These values are gathered from the members' own records, and the series may have further members that aren't given here. A pair of members is compared in the methods that have both. The methods disagree on it if two put it in opposite orders, each by more than any stated margin, and it's otherwise too close to tell if one is within that margin. Signs are counted likewise. A percentage is null where the mean size is within the margin. Agreement between methods doesn't show that they're right.", "quantities": [{"quantity": "the donor level, at which it stops being positive, in eV below the conduction-band bottom", "methods_and_checks": ["Each member is one guest atom in a supercell at one k-point, corrected for the cell's size, and usually by a larger cell in r²SCAN, which in narrow gaps has four. With VASP its structures were searched for in PBEsol and relaxed in r²SCAN, with rVV10 where that is named. The hybrids HSE06 and DD-RSH-CAM, in our DFT code, start mainly from those and from each other's, and r²SCAN's levels are set against HSE06's band edges, so the three aren't independent. Spin–orbit coupling is left out. Where an element has several sites, members may be on different ones. A value that isn't settled is left out, and the members' own records have further doubts. On 104 measured levels r²SCAN was 14% of the gap off on average, which passed our mark. It missed on 3d metals on a site and in Ge. On 105 measured levels HSE06 was 13% of the gap off on average, which passed our mark. It missed on 3d metals on a site, on interstitials and in Ge. On 98 measured levels DD-RSH-CAM was 16% of the gap off on average, which passed our mark. It missed on 3d metals on a site, on interstitials, in Ge, on single acceptors, on interstitial hydrogen and on 3d metals. The tests of the method as it's run here weren't blind: the calculation, and our rules for which values count, were refined after results on those cases had been seen, though nothing was fitted to them. In earlier blind tests against measurement, all three passed our mark on hydrogen and missed it on single donors, and r²SCAN passed it on 3d metals and missed it on single acceptors. A level in the gap is never negative, so the tally of signs says nothing here."], "members": [{"member": "GaSb (F-43m)", "note": "None was found in HSE06 and DD-RSH-CAM. None is counted, though there may be one, in r²SCAN+rVV10."}, {"member": "GaAlSb2 (P-4m2)", "note": "None was found in each method."}, {"member": "GaAs (F-43m)", "note": "A spread carrier makes it less sure in HSE06 and DD-RSH-CAM.", "r²SCAN": 1.21, "HSE06": 1.35, "DD-RSH-CAM": 1.45}, {"member": "Ga7AlAs8 (F-43m)", "note": "None was found in each method."}, {"member": "Ga3AlAs4 (P-43m)", "note": "None was found in each method."}, {"member": "ZnInGaO4 (R3m)", "note": "None is counted, though there may be one, in r²SCAN.", "HSE06": 2.72, "DD-RSH-CAM": 3.28}, {"member": "GaP (F-43m)", "note": "None is counted, though there may be one, in r²SCAN.", "HSE06": 2.14, "DD-RSH-CAM": 2.04}, {"member": "Ga3AlP4 (P-43m)", "note": "None was found in each method."}, {"member": "GaAl3P4 (P-43m)", "note": "None is counted, though there may be one, in r²SCAN and HSE06.", "DD-RSH-CAM": 2.38}, {"member": "GaN (P6_3mc)", "note": "None is counted, though there may be one, in r²SCAN.", "HSE06": 3.05, "DD-RSH-CAM": 3.04}, {"member": "Ga2O3 (C2/m)", "note": "It is (+1/−1) in HSE06 and DD-RSH-CAM. It isn't settled in r²SCAN.", "HSE06": 3.31, "DD-RSH-CAM": 3.77}, {"member": "Ga2O3 (R-3c)", "note": "It is (+1/−1) in HSE06 and DD-RSH-CAM. It isn't settled in r²SCAN.", "HSE06": 3.75, "DD-RSH-CAM": 4.08}, {"member": "GaAl7N8 (Cm)", "note": "None is counted, though there may be one, in r²SCAN.", "HSE06": 4.84, "DD-RSH-CAM": 4.95}], "agreement": {"margin": 0.05, "all methods": {"on_each_member's_sign": {"agree": 7, "disagree": 0}, "on_each_pair's_order": {"agree": 20, "disagree": 1}}, "HSE06 against DD-RSH-CAM": {"on_each_member's_sign": {"agree": 7, "disagree": 0}, "on_each_pair's_order": {"agree": 20, "disagree": 1}, "mean_difference": -0.207, "mean_absolute_difference_as_percent_of_the_mean_size": 7.4, "mean_absolute_difference_in_changes_between_members_as_percent_of_their_mean_size": 20.6}}}, {"quantity": "the acceptor level, at which it turns negative, in eV above the valence-band top", "methods_and_checks": ["Each member is one guest atom in a supercell at one k-point, corrected for the cell's size, and usually by a larger cell in r²SCAN, which in narrow gaps has four. With VASP its structures were searched for in PBEsol and relaxed in r²SCAN, with rVV10 where that is named. The hybrids HSE06 and DD-RSH-CAM, in our DFT code, start mainly from those and from each other's, and r²SCAN's levels are set against HSE06's band edges, so the three aren't independent. Spin–orbit coupling is left out. Where an element has several sites, members may be on different ones. A value that isn't settled is left out, and the members' own records have further doubts. On 104 measured levels r²SCAN was 14% of the gap off on average, which passed our mark. It missed on 3d metals on a site and in Ge. On 105 measured levels HSE06 was 13% of the gap off on average, which passed our mark. It missed on 3d metals on a site, on interstitials and in Ge. On 98 measured levels DD-RSH-CAM was 16% of the gap off on average, which passed our mark. It missed on 3d metals on a site, on interstitials, in Ge, on single acceptors, on interstitial hydrogen and on 3d metals. The tests of the method as it's run here weren't blind: the calculation, and our rules for which values count, were refined after results on those cases had been seen, though nothing was fitted to them. In earlier blind tests against measurement, all three passed our mark on hydrogen and missed it on single donors, and r²SCAN passed it on 3d metals and missed it on single acceptors. A level in the gap is never negative, so the tally of signs says nothing here."], "members": [{"member": "GaSb (F-43m)", "note": "A hydrogen-like model gives it in DD-RSH-CAM. A spread carrier makes it less sure in HSE06. None is counted, though there may be one, in r²SCAN+rVV10.", "HSE06": 0.02, "DD-RSH-CAM": 0.02}, {"member": "GaAlSb2 (P-4m2)", "note": "A hydrogen-like model gives it in r²SCAN+rVV10. A spread carrier makes it less sure in HSE06 and DD-RSH-CAM.", "r²SCAN+rVV10": 0.02, "HSE06": 0.02, "DD-RSH-CAM": 0.09}, {"member": "GaAs (F-43m)", "note": "A spread carrier makes it less sure in HSE06 and DD-RSH-CAM.", "r²SCAN": 0.15, "HSE06": 0.25, "DD-RSH-CAM": 0.37}, {"member": "Ga7AlAs8 (F-43m)", "note": "A spread carrier makes it less sure in HSE06 and DD-RSH-CAM.", "r²SCAN": 0.16, "HSE06": 0.24, "DD-RSH-CAM": 0.34}, {"member": "Ga3AlAs4 (P-43m)", "r²SCAN": 0.22, "HSE06": 0.18, "DD-RSH-CAM": 0.26}, {"member": "ZnInGaO4 (R3m)", "note": "It rests on a trapped carrier's orbital in r²SCAN.", "r²SCAN": 0.86, "HSE06": 0.6, "DD-RSH-CAM": 1.92}, {"member": "GaP (F-43m)", "r²SCAN": 0.48, "HSE06": 0.35, "DD-RSH-CAM": 0.49}, {"member": "Ga3AlP4 (P-43m)", "r²SCAN": 0.38, "HSE06": 0.27, "DD-RSH-CAM": 0.38}, {"member": "GaAl3P4 (P-43m)", "note": "It rests on a trapped carrier's orbital in r²SCAN.", "r²SCAN": 0.52, "HSE06": 0.37, "DD-RSH-CAM": 0.51}, {"member": "GaN (P6_3mc)", "note": "It rests on a trapped carrier's orbital in r²SCAN.", "r²SCAN": 0.74, "HSE06": 0.42, "DD-RSH-CAM": 0.87}, {"member": "Ga2O3 (C2/m)", "note": "It is (+1/−1) in HSE06 and DD-RSH-CAM. It rests on a trapped carrier's orbital in r²SCAN.", "r²SCAN": 1.24, "HSE06": 0.89, "DD-RSH-CAM": 1.96}, {"member": "Ga2O3 (R-3c)", "note": "It is (+1/−1) in HSE06 and DD-RSH-CAM. It rests on a trapped carrier's orbital in r²SCAN.", "r²SCAN": 1.25, "HSE06": 0.89, "DD-RSH-CAM": 1.81}, {"member": "GaAl7N8 (Cm)", "note": "It rests on a trapped carrier's orbital in r²SCAN.", "r²SCAN": 1.42, "HSE06": 1.02, "DD-RSH-CAM": 1.67}], "agreement": {"margin": 0.05, "all methods": {"on_each_member's_sign": {"agree": 11, "disagree": 0, "too_close_to_tell": 2}, "on_each_pair's_order": {"agree": 64, "disagree": 6, "too_close_to_tell": 8}}, "DD-RSH-CAM against HSE06": {"on_each_member's_sign": {"agree": 11, "disagree": 0, "too_close_to_tell": 2}, "on_each_pair's_order": {"agree": 66, "disagree": 4, "too_close_to_tell": 8}, "mean_difference": 0.398, "mean_absolute_difference_as_percent_of_the_mean_size": 93.7, "mean_absolute_difference_in_changes_between_members_as_percent_of_their_mean_size": 126.6}, "r²SCAN against HSE06": {"on_each_member's_sign": {"agree": 11, "disagree": 0}, "on_each_pair's_order": {"agree": 47, "disagree": 2, "too_close_to_tell": 6}, "mean_difference": 0.176, "mean_absolute_difference_as_percent_of_the_mean_size": 42.0, "mean_absolute_difference_in_changes_between_members_as_percent_of_their_mean_size": 60.7}}}, {"quantity": "formation energy from the elements at 0 K, with the Fermi level in mid-gap, in eV", "methods_and_checks": ["The guest comes from its element at 0 K, and any atom that it replaces returns to its own, so no compound limits their chemical potentials. The Fermi level is in the middle of HSE06's gap, and each method has its own lowest charge there. The elements have r²SCAN's structures and magnetic orders in each method, but for weak moments and moves worth under 0.05 eV, and any change that r²SCAN found in a larger supercell is added in each. Unless it's noted otherwise, the r²SCAN and rev-vdW-DF2 values are VASP's, shifted by our DFT code's difference from it on single points in r²SCAN. The HSE06 value comes from the same code and supercells as its levels, with no dispersion forces. The rev-vdW-DF2 value comes from single points in VASP on r²SCAN's structures and spins, at each charge within 0.5 eV of the lowest in r²SCAN. HSE06's and rev-vdW-DF2's formation energies haven't been checked against measurements."], "members": [{"member": "GaSb (F-43m)", "r²SCAN+rVV10": 0.15, "HSE06": 0.49, "rev-vdW-DF2": -0.1}, {"member": "GaAlSb2 (P-4m2)", "r²SCAN+rVV10": 0.05, "HSE06": 0.25, "rev-vdW-DF2": 0.2}, {"member": "GaAs (F-43m)", "r²SCAN": 0.38, "HSE06": 0.68, "rev-vdW-DF2": 0.47}, {"member": "Ga7AlAs8 (F-43m)", "r²SCAN": 0.3, "HSE06": 0.58, "rev-vdW-DF2": 0.42}, {"member": "Ga3AlAs4 (P-43m)", "r²SCAN": 0.16, "HSE06": 0.42, "rev-vdW-DF2": 0.3}, {"member": "ZnInGaO4 (R3m)", "r²SCAN": -0.04, "HSE06": 0.15, "rev-vdW-DF2": -0.13}, {"member": "GaP (F-43m)", "r²SCAN": 0.63, "HSE06": 0.86, "rev-vdW-DF2": 0.55}, {"member": "Ga3AlP4 (P-43m)", "r²SCAN": 0.61, "HSE06": 0.79, "rev-vdW-DF2": 0.59}, {"member": "GaAl3P4 (P-43m)", "r²SCAN": 0.55, "HSE06": 0.71, "rev-vdW-DF2": 0.54}, {"member": "GaN (P6_3mc)", "r²SCAN": 1.25, "HSE06": 1.47, "rev-vdW-DF2": 1.06}, {"member": "Ga2O3 (C2/m)", "r²SCAN": -0.34, "HSE06": -0.18, "rev-vdW-DF2": -0.44}, {"member": "Ga2O3 (R-3c)", "r²SCAN": -0.24, "HSE06": -0.15, "rev-vdW-DF2": -0.33}, {"member": "GaAl7N8 (Cm)", "r²SCAN": 1.38, "HSE06": 1.51, "rev-vdW-DF2": 1.17}], "agreement": {"margin": 0.1, "all methods": {"on_each_member's_sign": {"agree": 10, "disagree": 1, "too_close_to_tell": 2}, "on_each_pair's_order": {"agree": 64, "disagree": 1, "too_close_to_tell": 13}}, "rev-vdW-DF2 against HSE06": {"on_each_member's_sign": {"agree": 11, "disagree": 1, "too_close_to_tell": 1}, "on_each_pair's_order": {"agree": 64, "disagree": 1, "too_close_to_tell": 13}, "mean_difference": -0.252, "mean_absolute_difference_as_percent_of_the_mean_size": 39.8, "mean_absolute_difference_in_changes_between_members_as_percent_of_their_mean_size": 25.9}, "r²SCAN against HSE06": {"on_each_member's_sign": {"agree": 10, "disagree": 0, "too_close_to_tell": 1}, "on_each_pair's_order": {"agree": 48, "disagree": 0, "too_close_to_tell": 7}, "mean_difference": -0.2, "mean_absolute_difference_as_percent_of_the_mean_size": 29.3, "mean_absolute_difference_in_changes_between_members_as_percent_of_their_mean_size": 11.9}, "r²SCAN+rVV10 against HSE06": {"on_each_member's_sign": {"agree": 1, "disagree": 0, "too_close_to_tell": 1}, "on_each_pair's_order": {"agree": 0, "disagree": 0, "too_close_to_tell": 1}, "mean_difference": -0.27, "mean_absolute_difference_as_percent_of_the_mean_size": 73.0, "mean_absolute_difference_in_changes_between_members_as_percent_of_their_mean_size": 58.3}}}]}